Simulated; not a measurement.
{"formula": "Ba2B10O17", "space_group": "P-1", "property": "the band gap in LAK, TASK, mTASK or HLE17, semilocal stand-ins for a hybrid", "method": {"name": "a meta-GGA made for gaps, starting from the crystal as relaxed in r²SCAN", "program": "VASP 6.6.1", "settings": {"functional": "LAK"}, "run_in": "LAK", "in_general": "Each meta-GGA is self-consistent on the ground state's structure and magnetic order, without spin–orbit coupling. Against measured gaps, our mean signed errors for s–p semiconductors and for insulators over 4.5 eV were: TASK +0.1 and −0.5 eV, mTASK +0.4 and +0.5, LAK −0.2 and −2.4, HLE17 −0.3 and −1.7, and r²SCAN −0.6 and −2.5. All were low for oxides with empty d shells, and TASK averaged −0.7 in oxides and fluorides. VASP gives the levels, and our own scripts find the band edges. Any check in GPAW calls Libxc through a wrapper of our own for LAK and HLE17, and makes some of its PAW files afresh."}, "structure": {"cell": {"a": 6.732, "b": 9.926, "c": 10.116, "alpha": 76.09, "beta": 82.74, "gamma": 72.88}, "sites": [["Ba", "2i", 0.2279, 0.4775, 0.2097], ["Ba", "2i", 0.2477, 0.0219, 0.278], ["B", "2i", 0.0142, 0.7686, 0.4742], ["B", "2i", 0.1356, 0.2497, 0.9798], ["B", "2i", 0.2164, 0.7069, 0.8839], ["B", "2i", 0.2365, 0.5045, 0.5308], ["B", "2i", 0.247, 0.1071, 0.6979], ["B", "2i", 0.2698, 0.9905, 0.9532], ["B", "2i", 0.2727, 0.7991, 0.6299], ["B", "2i", 0.3008, 0.3894, 0.7828], ["B", "2i", 0.3577, 0.2436, 0.4765], ["B", "2i", 0.5038, 0.729, 0.0108], ["O", "2i", 0.0509, 0.1337, 0.6602], ["O", "2i", 0.0706, 0.6654, 0.9774], ["O", "2i", 0.1343, 0.0976, 0.0087], ["O", "2i", 0.121, 0.6242, 0.4482], ["O", "2i", 0.1603, 0.3117, 0.8327], ["O", "2i", 0.1564, 0.7767, 0.7538], ["O", "2i", 0.1668, 0.2311, 0.4301], ["O", "2i", 0.1674, 0.8293, 0.5153], ["O", "2i", 0.2491, 0.498, 0.6675], ["O", "2i", 0.2949, 0.2629, 0.0552], ["O", "2i", 0.3216, 0.0087, 0.8155], ["O", "2i", 0.3642, 0.8659, 0.0396], ["O", "2i", 0.3462, 0.3953, 0.4693], ["O", "2i", 0.3976, 0.1577, 0.6145], ["O", "2i", 0.4157, 0.6702, 0.9194], ["O", "2i", 0.4742, 0.8022, 0.6258], ["O", "2i", 0.469, 0.374, 0.8519]], "relaxed_in": "r²SCAN", "starting_structure": "a measured one from the Crystallography Open Database"}, "values": {"band_gap_in_LAK_in_eV": 6.36, "excess_of_the_least_direct_gap_over_the_band_gap_in_LAK_in_eV": 0.09}, "notes_on_the_results": {"notes": ["Band gap in LAK, by VASP, on the structure that r²SCAN gave: 6.36 eV, indirect, from the zone-boundary point k = (0.5, 0, 0) to Γ. The least direct gap is 6.45 eV, at Γ. Here k is in the reciprocal axes of the conventional cell.", "Band gap in r²SCAN itself, by our DFT code in the ground state: 6.47 eV, indirect, from the zone-boundary point k = (0.5, 0, 0) to Γ."]}, "run_times": {"this_calculation": ["VASP, LAK ground state and band-edge search (58 atoms, 18 k-points): 43 min on 16 vCPUs (AMD EPYC)."]}}